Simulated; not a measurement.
{"formula": "Mg2VN3", "space_group": "Cmc2_1", "property": "point defect", "of": {"defect": "Ni on Mg's site"}, "method": {"name": "r²SCAN supercell at one k-point, searched from several starting structures in PBEsol, relaxed in VASP, given its energies by single points in our DFT code, corrected for its size, and set against HSE06's band edges", "program": "VASP 6.6.1 for the supercells' structures, with our DFT code for their energies, our DFT code for the band edges and the permittivity, and pydefect 0.10.1 for the correction", "known_error": "Twenty-nine levels of Ti to Cu, nearly all in tetrahedral semiconductors, were 0.2 eV from measured ones on average, but both in gaps of over 3.5 eV were 0.8 too high; formation energies were 0.5 eV off for Schottky and Frenkel pairs, nearly all in halides, and a like calculation of neutral oxygen vacancies was 0.8 eV off. All those tests but the oxygen vacancies' had VASP's energies for the supercells, and not our DFT code's. The cells weren't relaxed again in our DFT code, which would usually change the energies only slightly. A capture's relaxation and emission peak are more sensitive to that."}, "notes": ["Charges from +4 to −2 were calculated, in a supercell of 72 atoms whose images lie 9.8 Å apart. There, at one mean-value k-point, away from Γ, VASP relaxed 34 defect structures with PBEsol, and then, with r²SCAN, the best at each charge that the defect held. A relaxation stops, often at its first step in the second functional, once it is predicted to gain under 4 meV more in the first or 8 meV in the second, and that gain is counted. One that runs out of steps may have up to 50 meV left. The size correction (after Kumagai and Oba) uses a static permittivity of 10.4 to 14.4 by axis.", "N₂ is taken as no richer than at 1000 K and 1 bar, and all else is at 0 K.", "The remaining notes are on the crystal's structure and ground state.", "The gap in r²SCAN is typically 20 to 30% too narrow, by our tests."], "structure": {"cell": {"a": 9.849, "b": 5.788, "c": 5.05}, "sites": [["Mg", "8b", 0.1648, 0.1661, 0], ["V", "4a", 0, 0.3361, 0.4943], ["N", "4a", 0, 0.3641, 0.1296], ["N", "8b", 0.1484, 0.1839, 0.5824]], "relaxed_in": "r²SCAN", "starting_structure": "a calculated one from the Materials Project"}, "values": {"host_band_gap_eV": 3.06, "stable_charges": [2, 1, 0, -1], "further_charges_may_be_stable": true, "transition_levels": [{"charges": "+2/+1", "above_valence_band_eV": 0.15, "below_conduction_band_eV": 2.91}, {"charges": "+1/0", "above_valence_band_eV": 1.16, "below_conduction_band_eV": 1.89}, {"charges": "0/-1", "above_valence_band_eV": 2.56, "below_conduction_band_eV": 0.5}], "formation_energy_with_fermi_level_at_valence_band_top_eV": {"+4": 1.6, "+3": 1.35, "+2": 0.67, "+1": 0.82, "0": 1.98, "-1": 4.54, "-2": 7.78}, "formation_energy_with_fermi_level_in_mid_gap_eV": 1.98, "growth_for_these_energies": {"favours_the_defect": "most", "chemical_potentials_from_elements_at_0_K_eV": {"Ni": 0.0, "Mg": -1.1}, "in_equilibrium_with": ["N₂ gas at 1000 K and 1 bar", "elemental Ni", "solid VN from the Materials Project"]}, "unpaired_electrons": {"+2": 2, "+1": 3, "0": 2, "-1": 1}, "capture_of_a_carrier": {"charge_before": 1, "captures": "electron", "zero_phonon_line_eV": 1.89, "relaxation_energy_eV": 0.43, "mean_phonon_energy_meV": 77, "huang_rhys_factor": null, "classical_barrier_to_nonradiative_capture_eV": null, "emission_peak_if_radiative_eV": 1.47, "emission_width_at_300_K_eV": 0.45}}, "ground_state": {"method": "r²SCAN", "program": "our DFT code", "energy_above_hull_meV_per_atom": 0, "magnetic_order": "none"}, "notes_on_the_results": {"notes": ["Aligned by the mean electrostatic potential, HSE06's valence-band top lies 0.51 eV below r²SCAN's, and its conduction-band bottom 0.38 eV above r²SCAN's, whose gap is 2.17 eV with the supercell's settings. Unless it is said below, a deep level stays put while those edges move, so its depth changes by that edge's shift.", "The formation energies and levels are from single points in our DFT code with r²SCAN, at the same k-point, on the structures that VASP relaxed: the perfect cell's and the defect's at charges of +4, +3, +2, +1, 0, −1 and −2. The elements' energies are our DFT code's too, as the chemical potentials are. The structures, the spins, the orbitals that decide which states count and the relaxation that follows a capture are VASP's. So are r²SCAN's own gap and band edges above.", "At a charge of 0, with two unpaired electrons and 79% of the atoms' spin on one Ni, it has 4 N at 2.00 to 2.03 Å, where Mg had 4 N at 2.07 to 2.12 Å. At a charge of −1, with one unpaired electron and 69% of the atoms' spin on one Ni, it has 4 N at 2.01 to 2.05 Å, where Mg had 4 N at 2.07 to 2.12 Å. At a charge of +1, with three unpaired electrons and 64% of the atoms' spin on one Ni, it has 4 N at 1.94 to 1.97 Å, where Mg had 4 N at 2.07 to 2.12 Å. At a charge of +2, with two unpaired electrons and 64% of the atoms' spin on one Ni, it has 4 N at 1.87 to 1.94 Å, where Mg had 4 N at 2.07 to 2.12 Å.", "At a charge of +1 the defect can capture an electron from the conduction-band bottom, which frees 1.89 eV. The atoms then move, by 1.1 amu^½ Å in mass-weighted distance, and give 0.43 eV to phonons, so the emission peaks at 1.47 eV. Of that relaxation, 0.17 eV is the correction for the cell's size, mostly for the ions' polarisation beyond it. The motion and its forces are only those within the cell. By the forces that set off that motion, the phonons' mean energy is 77 meV. That makes the band 0.43 eV wide at half its height in the cold, and 0.45 eV at 300 K. The classical barrier to capture and the Huang–Rhys factor are too sensitive to the small forces that were left on the initial structure to be given. Any error in HSE06's gap passes into these energies. Stiff modes rule the phonons' mean energy, so a Huang–Rhys factor made from it would be a lower bound. This isn't the light of a transition within Ni's own d or f shells, which wasn't calculated. In our tests in GaN, this method's emission peaks were 0.15 to 0.9 eV too low.", "Where Ni has a partly filled d or f shell, its levels are less sure, since r²SCAN misplaces such a shell. At a charge of +4 a state with two unpaired electrons lay lowest in PBEsol, but had some of its charge in a band. So the one that was kept, with no unpaired electrons, may be an excited state, and that charge more stable than it seems. That near the valence-band top, and at so high a charge, (+2/+1) may not lie in the gap at all, given the error of the correction for the cell's size.", "At a charge of +4 and +3, where it isn't stable, the last carriers may be the band's own, which only so small a cell holds near the defect. The size correction reaches 2.4 eV, so the energy at a charge of +4 is less sure. The level (+2/+1) lies inside r²SCAN's own valence band, and would leave the gap if it moved with that edge to HSE06's. An electron that might trap itself beside it wasn't sought. Only the nearest neighbours are listed, so longer bonds may be left out. HSE06 often makes so wide a gap too narrow, by a few tenths of an eV or, in the widest, by over 2 eV, so levels may lie further from one edge or both than is given, and one just inside the true gap may be missed. The edges' error also passes into the formation energies of charged states, and of those with a shallow or localised carrier."]}, "run_times": {"this_property": ["Our DFT code, r²SCAN single point, 9 runs: from 5 s (12 atoms, 72 k-points) to 2.0 min (72 atoms, 1 k-point, spin-polarised) on 4 vCPUs (Intel Xeon), summing to 7.4 min.", "Our DFT code, HSE06 single point with band energies (12 atoms, 64 k-points, bands at 4 k-points): 47 s on 16 vCPUs (Intel Xeon).", "Our DFT code, r²SCAN single point with band energies (12 atoms, 126 k-points, bands at 4 k-points): 15 s on 4 vCPUs (Intel Xeon).", "Our DFT code, r²SCAN DFPT Γ-point phonons, permittivity and Born charges with their ground state (12 atoms, 96 k-points, further k-points of its own for the field's response): 87 s on 4 vCPUs (Intel Xeon Platinum 8175M).", "pydefect, finite-size charge corrections, 39 runs: 2 to 3 s each on 4 vCPUs, summing to 91 s.", "Its runs, timed or not, include those on the perfect crystal, and any on an element, but not those behind its hull of competing phases."]}}